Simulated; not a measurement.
{"formula": "CoRuIr6", "space_group": "P4/mmm", "property": "magnetocrystalline anisotropy and orbital moments", "method": {"name": "r²SCAN with spin–orbit coupling, in the projected form, by second variation, summed by tetrahedra", "program": "dft", "known_error": "On 20 ferromagnetic metals in our tests, given their measured structures and orders, it had the measured easy direction for 16 and the anisotropy constant within a factor of two for 10, but another order can reverse its sign. r²SCAN has no unique form for spins that can tilt. On 60 random magnets with small cells, in the DFT code but with smearing, older PAW data and coarser k-meshes, the spin–orbit part in its multicollinear form, which we trust less, differed from the projected form's by a median of 21%, and had the other sign for 6. In the projected form, second variation came within 10% of self-consistent runs for 56 of the 58 of those that had both."}, "notes": ["In the calculated order, spins are opposed in half of the Co–Co pairs at 3.81 Å and in all at 5.39 Å. The real crystal's pattern can be another.", "With so heavy an element, second variation can be a third off a self-consistent result.", "The anisotropy is for 0 K, and includes the dipolar energy. We haven't tested the orbital moments against measurements.", "An element's sites are numbered as they come in the structure.", "The remaining notes are on the crystal's structure and ground state.", "r²SCAN puts the magnetic metals Cr, Fe and Co too low in energy beside many of their compounds, so one that has been made can seem unstable, most of all where that element is among its competing phases.", "r²SCAN can give a metal moments that are too large, or that the real one lacks, and can choose the wrong order."], "values": {"anisotropy_constant_MJ_per_m3": 2.22, "anisotropy_energy_meV_per_magnetic_atom": 1.5, "easy_axis": "a", "hard_axis": "b", "direction_is_clear_of_the_k_point_error": true, "orbital_moments_μB": {"spins along a": {"Co": 0.079, "Ru": 0.02, "Ir3": 0.011}, "spins along c": {"Co": 0.062, "Ru": 0.011, "Ir3": 0.009}}}, "structure": {"cell": {"a": 3.808, "c": 7.604}, "sites": [["Co", "1a", 0, 0, 0], ["Ru", "1b", 0, 0, 0.5], ["Ir", "1c", 0.5, 0.5, 0], ["Ir", "1d", 0.5, 0.5, 0.5], ["Ir", "4i", 0, 0.5, 0.2495]], "relaxed_in": "r²SCAN", "starting_structure": "a calculated one from the Alexandria database"}, "ground_state": {"method": "r²SCAN", "program": "dft", "energy_above_hull_meV_per_atom": 9, "magnetic_order": "antiferromagnetic"}, "notes_on_the_results": {"notes": ["Spin–orbit coupling is added to the collinear state by second variation. In r²SCAN the spin moments within atomic spheres are Co ±2.09; Ru ±0.11; Ir3 ±0.08 and 0.00 μB.", "The easiest direction is a. Spins along c cost 1.53 meV per magnetic atom more, and along b, the hardest, 2.59. The barrier between the first two is K = 2.22 MJ/m³, to within about 0.13 from the k-points and how they are summed. The order has less symmetry than the crystal, and this is for the domain whose spins are reversed by the shortest step along b and kept by that along a.", "In meV per magnetic atom, the energy along c less that along a is made of +1.34 from spin–orbit coupling in second variation with smearing, +0.18 from removing the smearing and +0.01 from the dipolar fields between the atoms (without a sample's shape). Half the change in each element's spin–orbit energy is Co +0.25, Ru +0.07, Ir +1.21. That splits what two elements cause together equally between them, and would add up to the first part if second order were exact.", "Orbital moments are means over a site's atoms, projected on orthogonalised (Löwdin) atomic orbitals, in second variation, and positive where parallel to the atom's spin.", "The dipolar part is summed over the spin density of the run without spin–orbit coupling. It leaves out each atom's field on itself, taking an atom to be all the points that lie nearest to it.", "In its projected form, r²SCAN sees the spin density only along the direction that is being tested, so a tilt of the spins away from that direction has no exchange field.", "The finest k-mesh has 6,750 points. The directions' energies are summed on it by tetrahedra, which have no smearing but converge more slowly with the k-mesh. The density, the spin and orbital moments and the elements' shares have a Gaussian smearing of 0.1 eV. The PAW data and the cutoff, of 627 eV, are the defaults of the DFT code."]}, "run_times": {"this_property": ["r²SCAN single point (16 atoms, 250 k-points, spin-polarised): 37 s on 8 vCPUs (Intel Xeon).", "NumPy and SciPy, dipolar sum over the spin density: 6 s on 8 vCPUs (Intel Xeon).", "r²SCAN single point with force-theorem magnetic anisotropy, continued from the converged state, 2 runs (16 atoms, 250 k-points, spin-polarised): 11 min (2,000-point k-mesh for the non-self-consistent bands) and 27 min (6,750-point k-mesh for the non-self-consistent bands) on 8 vCPUs (Intel Xeon).", "Together these used 5.1 vCPU-hours."]}}